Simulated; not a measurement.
{"material": "amorphous Ge₃₈Sb₃₀S₂₆Te₆", "family": "selector and phase-change alloys", "design": {"base": "Ge", "second": "Te", "second_percent": 6, "third": "Sb", "third_percent": 30, "fourth": "S", "fourth_percent": 26}, "nominal_atomic_percent": {"Ge": 38.0, "S": 26.0, "Sb": 30.0, "Te": 6.0}, "method": "One cell of this glass, which learned potentials quenched from the melt and DFT then relaxed. One cell's values scatter about the glass's. The melts were cooled under a load, which was chosen to bring six trial glasses near their measured densities. So fast a quench leaves more disorder than a real glass has, and the composition may really crystallise or unmix. VASP then calculated the cells in r²SCAN+rVV10 at one k-point, without spin. A cell counts as relaxed if no force is over 0.15 eV/Å. A learned potential proposes how the ions follow a strain or a field, and directions in which it slides are pinned. That can leave one cell's modulus a fifth too high. The moduli are Voigt's averages, an upper bound. Neighbours are counted within 0.4 Å of the sum of their covalent radii but not across four-membered rings, and their means are over the atoms. The mean bond length averages each kind of bond's median. The formation energy is from the elements' crystals and molecules, whose runs had their own cutoff and k-meshes, with no correction. The electrons' responses are plain r²SCAN's. The spectrum is of independent electrons on a finer mesh, with the empty bands raised by HSE06's shift. Tauc's line is fitted where α is 100,000 to 400,000 per cm. The index is at 1550 nm, from that spectrum alone. The index leaves out the defects' absorption, below the Tauc gap or under 0.25 eV in r²SCAN. A nearly gapless cell's index can be a fifth from the others'.", "check_against_measurements": {"summary": "Against measurements on chalcogenide films and glasses, this method's mean error, and its root-mean-square error in a change, were: density 3% low and 4% (32 cases, and 1 with no value); Young's modulus 14% low and 20% (32 cases); index 7% high and 11% (18 cases); dielectric constant κ 4% high and 24% (8 cases, and 2 with no value); Tauc gap 22% low and 29% (27 cases). Over amorphous materials of all sorts, they were 1% high and 2% for 50 bond lengths, and 1% high and 13% for 53 coordination numbers. Between like materials the Tauc gap did no better than predicting no change. There were too few cases to judge dielectric constant κ. No formation energy or thermal conductivity was compared.", "properties": {"density": {"bar": "met", "least_change_taken_as_resolved": "10%"}, "Young's modulus": {"bar": "missed, with an error in a change of 20%, against a bar of 13% and 44% for predicting no change", "least_change_taken_as_resolved": "22%"}, "refractive index": {"bar": "missed, with an error in a change of 11%, against a bar of 3.5% and 22% for predicting no change", "least_change_taken_as_resolved": "13%"}, "mean bond length": {"bar": "missed, with an error in a change of 2.7% among films, against a bar of 2% and 22% for predicting no change", "least_change_taken_as_resolved": "4%"}, "mean coordination number": {"bar": "missed, with an error in a change of 13% (15% among films), against a bar of 10% and 69% for predicting no change", "least_change_taken_as_resolved": "17%"}}, "failed": {"Tauc gap, between like materials": "an error in a change of 29%, against a bar of 9% and 24% for predicting no change"}}, "doubts": ["Its gap in r²SCAN is under 0.25 eV on the spectrum's finer mesh, and defect levels often inflate such a cell's ε∞, which here is 15.7."], "atoms_in_the_cell": {"Ge": 38, "S": 26, "Sb": 30, "Te": 6}, "density_g_per_cm3": 4.785, "youngs_modulus_gpa": 32.117, "mean_coordination": 3.06, "mean_bond_length_angstrom": 2.55, "formation_energy_ev_per_atom": -0.016, "refractive_index": 4.132, "tauc_gap_ev": 0.585, "bulk_modulus_gpa": 22.404, "shear_modulus_gpa": 12.734, "electronic_dielectric_constant": 15.726, "hse06_gap_between_levels_at_gamma_ev": 0.795, "failures": [], "structure_from_the_learned_potential": {"cubic_cell_side_angstrom": 14.011, "positions_angstrom": {"Ge": [[13.84, 5.107, 1.82], [3.357, 8.374, 5.349], [11.91, 9.121, 8.076], [9.486, 8.655, 12.137], [12.744, 13.674, 3.451], [10.542, 5.34, 13.195], [12.631, 11.322, 2.816], [5.445, 7.378, 11.519], [10.401, 7.156, 7.485], [8.97, 13.324, 10.434], [0.479, 4.378, 13.522], [4.252, 0.834, 0.785], [8.101, 11.119, 9.833], [13.644, 6.928, 8.983], [2.802, 12.777, 11.929], [4.332, 8.177, 9.46], [3.95, 7.031, 13.407], [2.962, 9.454, 2.404], [8.603, 11.301, 0.524], [1.995, 13.192, 6.385], [1.713, 6.357, 12.67], [12.023, 6.091, 4.449], [3.633, 3.786, 5.996], [6.128, 9.044, 4.914], [13.316, 3.119, 11.594], [6.206, 1.709, 12.113], [1.215, 8.911, 4.045], [10.437, 9.697, 0.173], [3.266, 13.26, 4.217], [4.97, 1.102, 4.128], [11.951, 5.305, 8.114], [7.352, 9.66, 7.959], [7.055, 8.953, 12.39], [0.218, 2.878, 4.47], [2.353, 11.196, 9.194], [0.775, 0.52, 9.894], [3.384, 6.063, 8.628], [1.492, 5.884, 10.205]], "S": [[9.785, 6.593, 11.355], [6.469, 10.85, 11.327], [8.468, 4.203, 6.828], [12.928, 4.826, 6.085], [9.98, 10.054, 10.453], [7.748, 10.412, 5.904], [5.25, 13.832, 13.015], [10.111, 7.007, 5.245], [9.809, 3.138, 12.252], [3.901, 7.556, 3.21], [4.639, 3.357, 4.036], [0.93, 3.714, 10.024], [1.975, 11.015, 7.037], [12.673, 5.361, 12.121], [1.415, 4.495, 3.297], [13.787, 8.2, 7.092], [12.649, 8.54, 10.149], [2.473, 9.219, 10.21], [0.232, 10.912, 4.338], [0.762, 8.27, 13.488], [1.953, 0.868, 11.88], [6.058, 0.854, 2.172], [0.729, 12.124, 10.387], [5.101, 9.695, 8.022], [4.034, 12.651, 9.689], [1.895, 2.399, 6.163]], "Sb": [[8.005, 7.173, 8.638], [7.127, 7.972, 2.521], [11.59, 13.853, 13.818], [8.931, 3.529, 9.774], [7.236, 1.181, 9.682], [2.356, 13.096, 1.693], [6.297, 9.977, 0.677], [3.239, 3.282, 0.154], [2.966, 9.496, 13.746], [6.44, 5.004, 11.271], [9.754, 13.328, 7.178], [13.324, 7.643, 2.609], [8.874, 13.505, 13.121], [10.032, 8.16, 2.27], [4.888, 5.362, 1.301], [11.465, 2.668, 8.704], [10.786, 1.725, 5.999], [6.697, 5.905, 6.408], [10.514, 0.662, 2.409], [8.261, 2.64, 4.956], [3.127, 0.615, 8.35], [5.182, 4.142, 8.155], [10.552, 10.301, 4.106], [8.029, 2.579, 13.977], [12.712, 11.134, 0.123], [12.225, 11.903, 7.451], [11.488, 13.673, 9.614], [4.149, 3.24, 11.468], [7.356, 5.394, 13.92], [13.521, 0.175, 6.003]], "Te": [[11.523, 4.12, 2.672], [4.801, 11.188, 3.539], [2.262, 6.055, 6.232], [6.647, 0.607, 6.014], [0.397, 1.096, 1.993], [8.854, 12.322, 2.967]]}}, "structure_relaxed_by_dft": {"cubic_cell_side_angstrom": 14.061, "positions_angstrom": {"Ge": [[13.913, 5.16, 1.821], [3.302, 8.4, 5.427], [11.944, 9.218, 8.302], [9.484, 8.722, 12.193], [12.817, 13.744, 3.498], [10.693, 5.432, 13.264], [12.704, 11.384, 2.772], [5.462, 7.442, 11.519], [10.473, 7.214, 7.655], [9.161, 13.364, 10.436], [0.589, 4.358, 13.611], [4.309, 0.841, 0.801], [8.162, 11.182, 9.845], [13.709, 6.954, 9.061], [2.816, 12.807, 12.019], [4.35, 8.245, 9.462], [3.978, 7.053, 13.417], [2.998, 9.286, 2.453], [8.636, 11.39, 0.511], [1.949, 13.256, 6.444], [1.72, 6.373, 12.712], [12.043, 6.142, 4.52], [3.549, 3.794, 5.947], [6.233, 8.923, 4.988], [13.451, 3.127, 11.68], [6.294, 1.764, 12.2], [1.189, 8.902, 4.042], [10.46, 9.739, 0.174], [3.183, 13.274, 4.236], [4.861, 1.075, 4.157], [12.0, 5.302, 8.205], [7.399, 9.651, 8.03], [7.052, 9.041, 12.461], [0.152, 2.937, 4.471], [2.321, 11.251, 9.253], [0.609, 0.444, 10.121], [3.452, 6.078, 8.653], [1.544, 5.899, 10.242]], "S": [[9.854, 6.664, 11.435], [6.532, 10.967, 11.374], [8.535, 4.265, 6.721], [12.872, 4.8, 6.116], [10.047, 10.123, 10.523], [7.909, 10.237, 5.925], [5.312, 13.923, 13.079], [10.22, 7.175, 5.389], [10.002, 3.137, 12.408], [3.894, 7.407, 3.326], [4.488, 3.31, 3.936], [0.977, 3.722, 10.053], [1.852, 11.079, 7.109], [12.755, 5.364, 12.09], [1.393, 4.541, 3.335], [13.837, 8.267, 7.207], [12.794, 8.559, 10.328], [2.508, 9.282, 10.279], [0.391, 11.017, 4.162], [0.755, 8.274, 13.582], [1.89, 0.823, 12.056], [6.063, 0.8, 2.254], [0.728, 12.118, 10.57], [5.135, 9.75, 8.005], [3.995, 12.756, 9.666], [1.829, 2.375, 6.107]], "Sb": [[8.011, 7.132, 8.707], [7.136, 8.058, 2.461], [11.673, 13.91, 13.82], [9.125, 3.512, 9.961], [7.413, 1.217, 9.801], [2.378, 13.168, 1.669], [6.282, 10.14, 0.699], [3.366, 3.325, 0.195], [2.953, 9.492, 13.843], [6.405, 5.044, 11.157], [9.646, 13.36, 6.946], [13.351, 7.68, 2.598], [8.95, 13.568, 13.132], [10.021, 8.197, 2.266], [5.059, 5.421, 1.232], [11.558, 2.601, 8.664], [10.734, 1.762, 5.948], [6.723, 5.966, 6.406], [10.607, 0.657, 2.362], [8.167, 2.644, 4.956], [2.95, 0.647, 8.495], [5.186, 4.109, 8.064], [10.647, 10.33, 4.11], [8.132, 2.663, 14.048], [12.735, 11.171, 0.077], [12.069, 11.725, 6.903], [11.549, 13.585, 9.225], [4.176, 3.23, 11.503], [7.464, 5.459, 13.78], [13.517, 0.14, 6.107]], "Te": [[11.544, 4.241, 2.562], [4.728, 11.153, 3.678], [2.187, 6.05, 6.328], [6.384, 0.835, 6.222], [0.406, 1.091, 1.968], [8.95, 12.376, 3.02]]}}, "run_times": ["melt and quench on a learned NEP in LAMMPS, and an anneal on PET-MAD-S 1.6, 6 runs (100 atoms): 1,147 to 1,517 s each on 4 vCPUs (AMD EPYC).", "r²SCAN+rVV10 relaxation in VASP, 6 runs (100 atoms): 734 to 1,923 s each on 16 vCPUs (AMD EPYC, Intel Xeon).", "r²SCAN response to a field in VASP, 3 runs (100 atoms): 2,857 to 3,993 s each on 16 vCPUs (AMD EPYC).", "r²SCAN+rVV10 force constants in VASP, 3 runs (100 atoms): 442 to 590 s each on 16 vCPUs (AMD EPYC, Intel Xeon).", "r²SCAN+rVV10 elastic constants in VASP, 6 runs (100 atoms): 628 to 1,182 s each on 16 vCPUs (AMD EPYC, Intel Xeon).", "HSE06 levels in VASP, 4 runs (100 atoms): 149 to 202 s each on 16 vCPUs (AMD EPYC, Intel Xeon).", "r²SCAN optical spectrum in VASP, 4 runs (100 atoms): 382 to 775 s each on 16 vCPUs (AMD EPYC, Intel Xeon).", "r²SCAN response to a field in VASP, with no result: 79 s on 16 vCPUs (Intel Xeon)."]}